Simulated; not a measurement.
{"formula": "BaMn2O3", "space_group": "Immm", "property": "lattice thermal conductivity", "of": {"temperature_K": 600}, "method": {"name": "the phonons' Boltzmann equation with three-phonon, four-phonon and isotope scattering but none by spins, and wave-like tunnelling between branches, on forces from r²SCAN+U", "program": "The DFT code, phono3py 4.13 and FourPhonon 1.3, with our own scripts for the force constants", "known_error": "In our test of r²SCAN near 300 K on 7 crystals with such strongly damped phonons, it was typically a factor of 1.4 from the measured value, and mostly too low. None of those was a metal or a magnet, or held hydrogen."}, "notes": ["The conductivity is a mean over directions, for the perfect lattice as it is at 0 K, whether or not that survives to this temperature.", "The force constants were fitted to the forces in 76 randomly displaced supercells, with Born charges found by perturbation theory with PBEsol+U, on the crystal as relaxed in that, with a U of 3.9 eV on Mn.", "The strongest bonds set the cubic forces' share, which says little of a loosely held atom.", "The carriers' medians are weighted by the heat that each mode carries, and that of the free path needn't be the product of the other two. These medians follow whichever modes still carry the heat, so more scattering can raise them.", "Branches are counted from the lowest at each wavevector.", "The phonons' mesh has 1,950 wavevectors, and a listed mode's share of the heat is that of all its equivalent wavevectors together. The modes nearest Γ also stand for the longer waves that the mesh misses, so their shares, and those of the lowest frequencies, depend on the mesh. The four-phonon rates are sampled at random, so the lifetime and share of a mode that is scattered mostly that way can be far off.", "Tunnelling between branches is in the conductivity, and is left out of the shares of the heat and of the medians.", "The grains' walls are taken to scatter every phonon. The values by axis within one grain have the bulk crystal's tunnelling.", "An element's sites are numbered in the order in which the structure lists them.", "The heat capacity and the diffusivity too are the vibrations' alone.", "Wavevectors q are in the reciprocal axes of the conventional cell.", "The remaining notes are on the crystal's structure and ground state.", "In our tests on oxides of divalent Mn or Ni, the gap in r²SCAN with a U was mostly too narrow, by up to 1.8 eV.", "r²SCAN+U can choose the wrong magnetic order, or give one to a crystal that really has none."], "caution": "Some of these results are doubtful; see the notes after them.", "structure": {"cell": {"a": 3.546, "b": 4.381, "c": 10.973}, "sites": [["Ba", "2a", 0, 0, 0], ["Mn", "4i", 0, 0, 0.312], ["O", "2c", 0.5, 0.5, 0], ["O", "4j", 0.5, 0, 0.2043]], "relaxed_in": "r²SCAN+U (U = 1.7 eV on Mn)", "starting_structure": "a measured one from the Crystallography Open Database"}, "values": {"conductivity_W_per_m_K": 2.5, "conductivity_by_axis_W_per_m_K": {"a": 2.2, "b": 2.9, "c": 2.4}, "isotopically_pure_conductivity_W_per_m_K": 2.5, "conductivity_in_100_nm_grains_W_per_m_K": 2.0, "conductivity_by_axis_within_one_100_nm_grain_W_per_m_K": {"a": 1.9, "b": 2.4, "c": 1.8}, "frequency_below_which_heat_is_carried_in_100_nm_grains_cm-1": {"50%": 79, "90%": 309}, "percent_of_heat_by_the_lowest_three_branches_in_100_nm_grains": 59, "lattice_thermal_diffusivity_mm2_per_s": 0.88, "isochoric_heat_capacity_MJ_per_m3_K": 2.81, "heat_carriers": {"median_free_path_nm": 8.5, "median_speed_km_per_s": 2.8, "median_lifetime_ps": 3.1, "percent_of_heat_capacity_that_carries_half_the_heat": 0.95}, "frequency_below_which_heat_is_carried_cm-1": {"50%": 64, "90%": 281}, "percent_of_heat_by_frequency_cm-1": {"0 to 50": 42, "50 to 100": 25, "100 to 150": 9, "150 to 200": 7, "200 to 250": 5, "250 to 300": 4, "300 to 350": 4, "over 350": 5}, "percent_of_heat_by_branch": {"1": 16, "2": 30, "3": 22, "4": 4, "5": 3, "6": 5, "7 to 18": 21}, "modes_that_carry_the_most_heat": [{"branch": 2, "at": "q = (0, 0, 1/5)", "equivalent_wavevectors": 2, "frequency_cm-1": 20, "speed_km_per_s": 3.3, "lifetime_ps": 120, "percent_of_heat": 5.6}, {"branch": 2, "at": "q = (0, 1/13, 0)", "equivalent_wavevectors": 2, "frequency_cm-1": 20, "speed_km_per_s": 3.4, "lifetime_ps": 91, "percent_of_heat": 4.5}, {"branch": 3, "at": "q = (0, 0, 1/5)", "equivalent_wavevectors": 2, "frequency_cm-1": 35, "speed_km_per_s": 5.7, "lifetime_ps": 17, "percent_of_heat": 2.6}, {"branch": 3, "at": "q = (1/15, 0, 0)", "equivalent_wavevectors": 2, "frequency_cm-1": 31, "speed_km_per_s": 4.9, "lifetime_ps": 16, "percent_of_heat": 1.8}, {"branch": 3, "at": "q = (0, 1/13, 1/5)", "equivalent_wavevectors": 4, "frequency_cm-1": 49, "speed_km_per_s": 5.6, "lifetime_ps": 7.3, "percent_of_heat": 1.8}, {"branch": 3, "at": "q = (1/15, 1/13, 1/5)", "equivalent_wavevectors": 8, "frequency_cm-1": 58, "speed_km_per_s": 5.0, "lifetime_ps": 4.5, "percent_of_heat": 1.6}, {"branch": 2, "at": "q = (1/15, 1/13, 0)", "equivalent_wavevectors": 4, "frequency_cm-1": 25, "speed_km_per_s": 3.0, "lifetime_ps": 20, "percent_of_heat": 1.5}, {"branch": 2, "at": "q = (1/15, 1/13, 1/5)", "equivalent_wavevectors": 8, "frequency_cm-1": 33, "speed_km_per_s": 3.0, "lifetime_ps": 11, "percent_of_heat": 1.4}], "heat_capacity_weighted_anharmonic_linewidth_percent_of_frequency": 7.8, "cubic_forces_at_classical_thermal_displacements_percent_of_harmonic": 28, "four_phonon_percent_of_heat_carrying_phonons_scattering": 16, "tunnelling_percent_of_conductivity": 18}, "ground_state": {"method": "r²SCAN+U", "program": "dft", "energy_above_hull_meV_per_atom": 0, "magnetic_order": "antiferromagnetic"}, "notes_on_the_results": {"notes": ["The forces are those of the antiferromagnetic state that was calculated, at 0 K. Its spins then have less symmetry than the crystal, so the fit averages the force constants over their domains, and misses the harmonic forces by 4.6%. Heat that the spins carry is left out, and so is their scattering of phonons. That scattering would lower the lattice's part, above all where the spins are disordered. In our test at 300 K, MnF₂, MnO and MnTe, and NiO and Fe₂O₃ with a U, came out at 0.7 to 1.4 times their measured conductivities, but Cr₂O₃ at 3.4 times.", "The conductivity would be 16% higher without four-phonon scattering, and unchanged in the relaxation-time approximation.", "Our own correction for the longest sound waves, which phono3py's mesh samples poorly, gives 11% of the conductivity.", "Tunnelling isn't calculated again for the mean values without four-phonon scattering, with one isotope of each element and in grains, but is held at 0.45 W/(m K).", "By the fitted force constants, the lowest optical mode at Γ is 90 cm⁻¹, moving the atoms mostly along a, with 52% of its kinetic energy on Ba, 37% on Mn and 11% on O (11% on O2); and the lowest mode of the waves that double the cell, at the zone-boundary point q = (0, 0, 1), is 54 cm⁻¹, moving the atoms mostly along a, with 90% of its kinetic energy on Ba.", "At 600 K its phonons are strongly damped. Heat then also shifts their frequencies, which is left out, and can change the value by a third or more.", "A separate calculation of its harmonic spectrum, by frozen waves, found no imaginary mode at its own wavevectors.", "The remaining notes are on the crystal's structure and ground state.", "In its magnetic order, a distortion strains the crystal by up to 0.4%, which is averaged out in the structure that is given."]}, "run_times": {"this_property": ["Drawing of randomly displaced supercells: 2 s on 4 vCPUs (Intel Xeon).", "r²SCAN+U single point, 80 runs (spin-polarised): from 12 s (36 atoms, 9 k-points) to 82 s (60 atoms, 12 k-points) on 16 vCPUs, summing to 39 min.", "PBEsol+U single point (12 atoms, 60 k-points, spin-polarised): 14 s on 4 vCPUs (AMD EPYC).", "PBEsol+U single point (12 atoms, 288 k-points, spin-polarised): 15 s on 16 vCPUs (AMD EPYC).", "PBEsol+U relaxation (12 atoms, 60 k-points, spin-polarised, 5 steps): 9 s on 16 vCPUs (AMD EPYC).", "PBEsol+U single point with band energies, 3 runs (12 atoms, 288 k-points, spin-polarised): from 12 s (bands at 20 k-points) to 18 s (bands at 95 k-points) on 16 vCPUs (AMD EPYC), summing to 43 s.", "PBEsol+U DFPT permittivity and Born charges with their ground state (12 atoms, 96 k-points, 192-point k-mesh for the field's response in a reduced basis, 320-point k-mesh for the sum of the electric susceptibility, spin-polarised): 7.1 min on 16 vCPUs (AMD EPYC).", "phono3py and FourPhonon, phonon Boltzmann transport with three-phonon scattering and randomly sampled four-phonon processes, after a fit of force constants to given forces (6 atoms, 1,950 three-phonon q-points): 7.0 min on 16 vCPUs (AMD EPYC).", "Together these used 15 vCPU-hours."]}}